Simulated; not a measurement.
{"formula": "CeB6", "space_group": "Pm-3m", "property": "sound speeds, the Debye temperature, and rough estimates of the thermal conductivity", "method": {"name": "Christoffel's equation for sound, starting from the crystal as relaxed in LAK", "program": "VASP 6.6.1", "in_general": "The elastic constants, from strained cells in the ground state's own method, give the speeds and the Debye temperature. Cahill's model gives the conductivity of a glass, and Slack's formula a rough one for the crystal, with no scattering calculated and the anharmonicity guessed from Poisson's ratio. In our test on 51 measured crystals, with r²SCAN's elastic constants, Slack's was typically off by a factor of 2.6, either way. The ground state's own program gives the stresses. Our own scripts fit the elastic constants to them, and apply the published formulas."}, "values": {"longitudinal_sound_speed_of_a_polycrystal_in_km/s": null, "shear_sound_speed_of_a_polycrystal_in_km/s": null, "Debye_mean_of_the_sound_speeds_in_km/s": null, "highest_sound_speed_in_any_direction_in_km/s": null, "lowest_sound_speed_in_any_direction_in_km/s": null, "acoustic_impedance_of_a_polycrystal_in_MRayl": null, "Debye_temperature_from_the_elastic_constants_in_K": null, "least_lattice_thermal_conductivity_at_300_K_by_Cahill's_model_in_W/(m_K)": null, "lattice_thermal_conductivity_at_300_K_by_Slack's_formula_in_W/(m_K)": null}, "structure": {"cell": {"a": 4.153}, "sites": [["Ce", "1a", 0, 0, 0], ["B", "6f", 0.2001, 0.5, 0.5]], "relaxed_in": "LAK", "starting_structure": "a measured one from the Crystallography Open Database"}, "notes_on_the_results": {"notes": ["Sound, from the elastic constants by VASP's LAK: not settled. The energy jumps in a strained cell, as it does where the electrons end in another state, so the stresses give no reliable elastic constants."]}, "run_times": {"this_calculation": ["The learned potential PET-OMat, finite-difference Hessian to precondition DFT's relaxation, 5 runs (14 atoms): 16 to 18 s each on 4 vCPUs (AMD EPYC), summing to 87 s.", "VASP, LAK relaxation in a fixed cell for the elastic constants, 4 runs (14 atoms, 1,372 k-points, spin-polarised): from 22 min to 55 min (both of those: 4 steps) on 32 vCPUs, summing to 2.3 h.", "VASP, LAK relaxation in a fixed cell for the elastic constants (14 atoms, 1,372 k-points, spin-polarised, 2 steps): 11 min on 16 vCPUs (Intel Xeon).", "Together these used 77 vCPU-hours."]}}